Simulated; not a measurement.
{"title": "A matched pair for the selective deposition of Al: AlHMe₂, with SiMe₃(NMe₂) as the inhibitor, on Cu(111) and on SiO₂", "precursor": "AlHMe₂ [hydridodimethylaluminium]", "inhibitor": "SiMe₃(NMe₂) [(dimethylamino)trimethylsilane]", "co-reactant": "H₂ [hydrogen]", "series": ["Selective deposition: each precursor, after SiMe₃(NMe₂) [(dimethylamino)trimethylsilane], on two surfaces. The first is bare Cu(111), and the second is amorphous SiO₂ with 4.1 OH per nm²"], "method": "Plane-wave PAW DFT, on periodic slabs. Learned potentials quenched any glass and proposed the poses and paths, and r²SCAN+rVV10 refined the lowest, so it gives the structures, bond lengths and charges. The other functionals' energies are single points on those structures, with hybrids only where the slab has a gap. A lower pose or path may exist, and only a few sorts of first reaction were searched. On a layer those were up to three sorts at what is left of the surface, and one attack on the inhibitor.", "known_errors": "Such calculations failed our test of whether they predict a measured selectivity. A kinetic rule, which we fixed beforehand, turned their energies into a call of growth on one surface, on the other, or with no selectivity. It was right for 22 of 50 published cases (44%), where always saying “no selectivity” is right for 25. Of the 25 selective cases it got 6 and had 3 backwards, and it called 9 of the other 25 selective. Where all the functionals agreed it was right for 19 of 38. On 24 further cases it got 11, as does that same guess. This tests the slabs, the energies and that rule together, and says nothing of any one energy's accuracy. The simpler comparisons of rates that are given here weren't tested themselves, and neither they nor the methods' agreement should be read as a forecast of whether or where a film grows. Each surface is one small, ideal patch, which is taken to stay as it is. A rate is that of the most reactive site that was found, however scarce, so a face with few such sites can seem as reactive as one with many. Steps, grain boundaries, dirt, later reactions, the precursor's decomposition in the gas and the growth of nuclei are left out, so a ratio of first steps' rates isn't a film's selectivity. This method's transition states missed our check against measurements: r²SCAN+rVV10 put 18 of 19, mostly of small molecules on silicon and metals, lower against the gas than experiments do, and was off by 0.38 eV on average (76% of their mean size, or 3.7 decades in a rate at 250 °C), and rev-vdW-DF2 by 0.30 eV (59%). A second check judged r²SCAN+rVV10's mean errors by pass marks that we fixed beforehand. Its measurements are mostly of small molecules, and its desorptions mostly of weakly bound ones, near 200 K. The 55 free-energy barriers to desorption from metals were 22% off, mostly too high, which passes, but is no better than guessing one value for all (rev-vdW-DF2 was 30% off, mostly too low, and misses). Without Au and Ag r²SCAN+rVV10's error is 32%, which would miss. The 31 on bare oxides and graphite were 18% off, which passes (rev-vdW-DF2 was 29% off, and misses). The 20 prefactors of desorption were 1.5 decades off, mostly too high, which only just passes, but is no better than guessing one value for all. The 16 free-energy barriers to a first reaction on metals were 26% off, mostly too low, which misses (rev-vdW-DF2 was 26% off, mostly too low, and misses). The 14 free-energy barriers to a layer's decomposition on metals were 51% off, mostly too high, which misses, and is no better than guessing one value for all (rev-vdW-DF2 was 50% off, and misses). The worst was four times too high, in a perfect layer that left its fragments no free site, and 3 more layers gave no value. The 10 chances that a precursor reacts at a collision were 4.2 decades off, too high in 8, which misses, and is no better than guessing one value for all (rev-vdW-DF2 was 4.0 decades off, too high in 8, and misses). About half of those references are our estimates from the dose that saturates a face, whereas the calculation is for its best site. The 12 chances that H₂ or CH₄ reacts at a collision with a metal were 1.6 decades off, too high in 12, which passes (rev-vdW-DF2 was 1.0 decades off, too high in 10, and passes). The 43 full layers' densities were 27% off, which misses. On metals the outcome was right for 42 of 43 molecules that react on heating, and 18 of 27 that leave whole, which misses. Another 5 of its slowest cases hadn't ended. No rate was checked for a precursor of Mo, Ru or Hf, on a native oxide, or for any precursor on a layer. The SiO₂ slab isn't in its lowest form. The values here count from the slab as it was prepared, unless they say otherwise.", "definitions": "Energies are electronic ones, in eV, with no zero-point term. A binding energy, a top and a reaction energy count from the surface and the molecule apart, and are negative where they lie lower. A reaction's top is its highest saddle, or what stands in for one, and its products may lie higher still. Its barrier is that top above the whole molecule's bound state, as it's given. No barrier was searched between that state and the gas or a path's start, so the desorption barrier is taken as the binding's size. A reaction's values are those of the site where its path was followed, and its product may lie lower at another. A table of the fastest reaction's rates takes each method's own fastest at each temperature. But on a layer each reaction's way in from the gas was followed too, and gives the top where it's the harder step. A layer's loss counts from the intact layer, with any co-reactant apart. It's that of one of the better-held molecules, so a weaker one may go sooner, and the last ones later. A method that has no value for it is given r²SCAN+rVV10's in the fates. Those and the uptakes are a freshly dosed layer's, before any co-reactant. A star marks what is bound to the surface, and ·H a molecule or ligand that has taken up a hydrogen.", "rates": {"about": "Rates are by transition-state theory, from each named method's energies on r²SCAN+rVV10's structures, with a value for each temperature. The spread is the range of the methods' logarithms. rev-vdW-DF2 and optB88-vdW are close kin, so their agreement shows little. Gases are ideal, with their translation, rigid rotation, symmetry number and spin. Calculated vibrations are r²SCAN+rVV10's harmonic ones, of the whole molecule and of the surface's light atoms that it engages. A small imaginary one counts as real, and any under 50 cm⁻¹ is raised to that. Vibrations from the clean face are r²SCAN+rVV10's harmonic ones for the same sort of state without the inhibitor, so they leave out any entropy that crowding takes. Estimated vibrations come from a rule of ours, which turns a gas's rigid motions into soft vibrations and is fitted to calculated ones, so their prefactors are only typical ones. On 919 calculated states, most of them outside that fit, it misses the free energy's thermal part by 12% on average (about 13-fold in a rate at 280 °C), and by far more with bulky ligands, so it's shifted to match a like calculated state where there is one. Every site is taken to cover 0.2 nm², to match the calculated one, to ignore its neighbours and to trap each molecule that strikes it while it's empty. Desorption follows from that by detailed balance. “At once” marks a constant over kT/h, about 10¹³ s⁻¹, where this theory fails and no spread is given. A reaction's rate is how fast an unreacted site is converted for good, if that were its only reaction. A product can fall back until its by-product leaves, or until a further step uses it up, which is assumed to take a second. Only the time that a site spends unreacted is counted, so a rate can exceed that step's. A reaction with no barrier, whose product lies below the bound molecule, is taken straight from the gas, with no wait as that molecule, so its rate is an upper limit. A layer's group that leaves as a molecule counts as lost only once it's in the gas. An H atom that splits off an arriving molecule on a metal is assumed not to return. The rate includes the wait for a molecule, so it can't exceed the collisions, and methods that all reach that limit may still differ on the barrier. Tunnelling, other conformers and a weakly bound molecule's free gliding are left out, so the spread isn't the whole error. These are single steps on an ideal face, and not rates of growth.", "celsius": [150, 250, 350], "pressures_Pa": {"precursor": 10, "inhibitor": 100, "co-reactant": 100}}, "surfaces": {"Cu(111)": {"is": "bare Cu(111)", "work_function_eV": {"r²SCAN+rVV10": 4.93}}, "SiO₂": {"is": "amorphous SiO₂ with 4.1 OH per nm²", "note": "This is one patch of 1.5 nm² of one glass, whose sites differ from each other and from other patches'. It has strained small rings, and hollows about 5 Å deep.", "slab's_band_edges_from_the_vacuum_eV": {"r²SCAN+rVV10": {"highest_filled": -8.15, "lowest_empty": -1.93}, "HSE06-D3(BJ)": {"highest_filled": -9.09, "lowest_empty": -1.75}}}}, "precursor_on_the_clean_surfaces": {"Cu(111)": {"cell": "0.88 nm², 64 atoms before the gas, 4×4 k-points and 510 eV", "whole_molecule": {"held_by": "3 bonds between its Al and the face's Cu and 1 bond between its H and the face's Cu", "shortest_distances_Å": {"its Al to the face's Cu": 2.5, "its H to the face's Cu": 1.59}, "its_most_stretched_bond": "Al–H, by 15%", "bader_charge_of_the_bound_molecule_e": 0.22, "binding_energy_eV": {"r²SCAN+rVV10": -1.75, "rev-vdW-DF2": -1.38, "optB88-vdW": -1.37, "spread": "0.38 eV (22%)"}, "vibrations": "calculated", "desorption": {"log10_prefactor_per_second_at_250_C": 16.7, "log10_rate_constant_per_second": {"r²SCAN+rVV10": [-3.2, 0.7, 3.2], "rev-vdW-DF2": [1.2, 4.2, 6.2], "optB88-vdW": [1.3, 4.2, 6.2], "spread": [4.5, 3.5, 3.0]}}}, "fastest_reaction_by_r²SCAN+rVV10_at_250_C": {"equation": "AlHMe₂ → AlMe₂* + H*", "doubts": ["Some of these results are doubtful; see the notes after them."], "sort": "scission of its Al–H bond", "bader_charge_of_the_gas's_atoms_at_its_end_e": 0.32, "reaction_energy_eV": {"r²SCAN+rVV10": -1.87, "rev-vdW-DF2": -1.48, "optB88-vdW": -1.44, "spread": "0.43 eV (23%)"}, "vibrations": "calculated", "notes_on_the_results": {"doubts": ["No barrier was found on the path to its product, so its rate is an upper limit."]}}, "log10_rate_of_the_fastest_reaction_per_site_per_second": {"r²SCAN+rVV10": [4.5, 4.5, 4.4], "rev-vdW-DF2": [4.5, 4.5, 4.4], "optB88-vdW": [4.5, 4.5, 4.4], "spread": [0.0, 0.0, 0.0]}, "other_reactions": [{"equation": "AlHMe₂ → AlHMe* + Me*", "r²SCAN+rVV10": {"top_eV": -1.32, "reaction_energy_eV": -1.53}, "notes_on_the_results": {"doubts": ["At 250 °C its product mostly falls back."]}}]}, "SiO₂": {"cell": "1.45 nm², 101 atoms before the gas, 1×1 k-points and 540 eV", "doubts": ["Some of these results are doubtful; see the notes after them."], "whole_molecule": {"held_by": "1 bond between its Al and the face's O and 2 dihydrogen bonds between its H and the face's H", "shortest_distances_Å": {"its Al to the face's O": 1.94, "its H to the face's H": 1.74}, "its_most_stretched_bond": "Al–H, by 4%", "bader_charge_of_the_bound_molecule_e": 0.09, "binding_energy_eV": {"r²SCAN+rVV10": -1.38, "rev-vdW-DF2": -1.2, "optB88-vdW": -1.3, "HSE06-D3(BJ)": -1.37, "ωB97M-V": -1.26, "spread": "0.18 eV (13%)"}, "vibrations": "calculated", "desorption": {"log10_prefactor_per_second_at_250_C": 18.2, "log10_rate_constant_per_second": {"r²SCAN+rVV10": [2.8, 5.7, 7.7], "rev-vdW-DF2": [4.9, 7.5, 9.2], "optB88-vdW": [3.8, 6.5, 8.4], "HSE06-D3(BJ)": [3.0, 5.9, 7.9], "ωB97M-V": [4.2, 6.9, 8.7], "spread": [2.1, 1.8, 1.5]}}}, "fastest_reaction_by_r²SCAN+rVV10_at_250_C": {"equation": "O–H* + AlHMe₂ → O–AlHMe* + CH₄", "sort": "exchange of its Me with the face's O–H", "lengths_at_its_top_Å": {"O–H, parting": 1.11, "Al–C, parting": 2.05, "H–C, forming": 1.56, "Al–O, forming": 1.82}, "barrier_eV": {"r²SCAN+rVV10": 0.35, "rev-vdW-DF2": 0.34, "optB88-vdW": 0.38, "HSE06-D3(BJ)": 0.41, "ωB97M-V": 0.52, "spread": "0.18 eV (51%)"}, "top_eV": {"r²SCAN+rVV10": -1.03, "rev-vdW-DF2": -0.86, "optB88-vdW": -0.92, "HSE06-D3(BJ)": -0.95, "ωB97M-V": -0.74, "spread": "0.29 eV (28%)"}, "reaction_energy_with_the_by_product_in_the_gas_eV": {"r²SCAN+rVV10": -2.87, "rev-vdW-DF2": -2.67, "optB88-vdW": -2.78, "HSE06-D3(BJ)": -2.78, "ωB97M-V": -2.77, "spread": "0.20 eV (7%)"}, "desorption_barrier_of_the_by_product_eV": "The products lie under 0.1 eV higher apart than where the path ended, which may be a strained state.", "vibrations": "calculated", "log10_prefactor_per_second_at_250_C": 12.4}, "log10_rate_of_the_fastest_reaction_per_site_per_second": {"r²SCAN+rVV10": [4.5, 4.5, 4.4], "rev-vdW-DF2": [4.5, 4.5, 4.4], "optB88-vdW": [4.5, 4.5, 4.4], "HSE06-D3(BJ)": [4.5, 4.5, 4.4], "ωB97M-V": [4.5, 4.5, 4.3], "spread": [0.0, 0.0, 0.1]}, "other_reactions": [{"equation": "AlHMe₂ → AlC₂H₆* + H*", "r²SCAN+rVV10": {"top_eV": -0.18, "reaction_energy_eV": -2.22}}, {"equation": "O–H* + AlHMe₂ → O–AlMe₂* + H₂", "notes_on_the_results": {"doubts": ["No path was found."]}}], "notes_on_the_results": {"doubts": ["No result was reached for exchange of its H with the face's O–H, which might be fast."]}}}, "inhibitor_on_the_clean_surfaces": {"Cu(111)": {"cell": "0.88 nm², 64 atoms before the gas, 4×4 k-points and 510 eV", "whole_molecule": {"held_by": "no bond or hydrogen bond, going by distances", "shortest_distances_Å": {"its N to the face's Cu": 2.36}, "its_most_stretched_bond": "Si–N, by 4%", "bader_charge_of_the_bound_molecule_e": 0.0, "binding_energy_eV": {"r²SCAN+rVV10": -0.93, "rev-vdW-DF2": -0.66, "optB88-vdW": -0.81, "spread": "0.27 eV (29%)"}, "vibrations": "calculated", "desorption": {"log10_prefactor_per_second_at_250_C": 18.0, "log10_rate_constant_per_second": {"r²SCAN+rVV10": [7.8, 9.7, 11.0], "rev-vdW-DF2": [11.0, 12.4, "at once"], "optB88-vdW": [9.2, 10.9, 12.0], "spread": [3.2, 2.7, null]}}}, "fastest_reaction_by_r²SCAN+rVV10_at_250_C": {"equation": "SiMe₃(NMe₂) → C₅H₁₄NSi* + H*, by C–H scission", "doubts": ["Some of these results are doubtful; see the notes after them."], "sort": "scission of one of its C–H bonds", "lengths_at_its_top_Å": {"C–H, parting": 2.1}, "bader_charge_of_the_gas's_atoms_at_its_end_e": -0.26, "barrier_eV": {"r²SCAN+rVV10": 0.96, "rev-vdW-DF2": 0.87, "optB88-vdW": 0.94, "spread": "0.09 eV (9%)"}, "top_eV": {"r²SCAN+rVV10": 0.03, "rev-vdW-DF2": 0.21, "optB88-vdW": 0.13, "spread": "0.18 eV"}, "reaction_energy_eV": {"r²SCAN+rVV10": -0.37, "rev-vdW-DF2": -0.09, "optB88-vdW": -0.17, "spread": "0.28 eV (76%)"}, "vibrations": "calculated", "log10_prefactor_per_second_at_250_C": 13.2, "notes_on_the_results": {"doubts": ["By r²SCAN+rVV10 at 250 °C its H could return within a second, so its rate holds only if that H is carried off."]}}, "log10_rate_of_the_fastest_reaction_per_site_per_second": {"r²SCAN+rVV10": [0.8, 0.7, 0.7], "rev-vdW-DF2": [-1.3, -1.0, -0.8], "optB88-vdW": [-0.3, -0.2, -0.1], "spread": [2.1, 1.7, 1.5]}, "other_reactions": [{"equation": "SiMe₃(NMe₂) → SiMe₃* + NMe₂*", "r²SCAN+rVV10": {"top_eV": 0.87, "reaction_energy_eV": -0.45}}]}, "SiO₂": {"cell": "1.45 nm², 101 atoms before the gas, 1×1 k-points and 540 eV", "whole_molecule": {"held_by": "1 hydrogen bond between its N and the face's H", "shortest_distances_Å": {"its N to the face's H": 1.61}, "its_most_stretched_bond": "Si–N, by 3%", "bader_charge_of_the_bound_molecule_e": 0.12, "binding_energy_eV": {"r²SCAN+rVV10": -1.08, "rev-vdW-DF2": -1.06, "optB88-vdW": -1.3, "HSE06-D3(BJ)": -1.18, "ωB97M-V": -1.06, "spread": "0.24 eV (22%)"}, "vibrations": "calculated", "desorption": {"log10_prefactor_per_second_at_250_C": 18.4, "log10_rate_constant_per_second": {"r²SCAN+rVV10": [6.5, 8.8, 10.3], "rev-vdW-DF2": [6.8, 9.0, 10.5], "optB88-vdW": [4.0, 6.7, 8.6], "HSE06-D3(BJ)": [5.4, 7.9, 9.6], "ωB97M-V": [6.9, 9.1, 10.6], "spread": [2.9, 2.4, 2.0]}}}, "fastest_reaction_by_r²SCAN+rVV10_at_250_C": {"equation": "O–H* + SiMe₃(NMe₂) → O–SiMe₃* + HNMe₂", "doubts": ["Some of these results are doubtful; see the notes after them."], "sort": "exchange of its NMe₂ with the face's O–H", "lengths_at_its_top_Å": {"O–H, parting": 2.16, "H–N, forming": 1.02, "Si–O, forming": 1.93}, "barrier_eV": {"r²SCAN+rVV10": 0.45, "rev-vdW-DF2": 0.48, "optB88-vdW": 0.43, "HSE06-D3(BJ)": 0.54, "ωB97M-V": 0.38, "spread": "0.16 eV (36%)"}, "top_eV": {"r²SCAN+rVV10": -0.64, "rev-vdW-DF2": -0.59, "optB88-vdW": -0.87, "HSE06-D3(BJ)": -0.64, "ωB97M-V": -0.68, "spread": "0.28 eV (44%)"}, "reaction_energy_with_the_by_product_in_the_gas_eV": {"r²SCAN+rVV10": -0.99, "rev-vdW-DF2": -0.92, "optB88-vdW": -1.02, "HSE06-D3(BJ)": -1.01, "ωB97M-V": -1.0, "spread": "0.10 eV (10%)"}, "desorption_barrier_of_the_by_product_eV": {"r²SCAN+rVV10": 0.51, "rev-vdW-DF2": 0.47, "optB88-vdW": 0.66, "HSE06-D3(BJ)": 0.54, "ωB97M-V": 0.54, "spread": "0.19 eV (37%)"}, "vibrations": "calculated", "log10_prefactor_per_second_at_250_C": 12.1, "notes_on_the_results": {"doubts": ["An approximate top stands in for its transition state, so its rate is rough.", "Its top is a saddle that a separate search of ours found, and wasn't converged again here."]}}, "log10_rate_of_the_fastest_reaction_per_site_per_second": {"r²SCAN+rVV10": [4.4, 3.3, 2.6], "rev-vdW-DF2": [3.8, 2.8, 2.2], "optB88-vdW": [5.2, 5.1, 4.4], "HSE06-D3(BJ)": [4.1, 3.3, 2.6], "ωB97M-V": [4.8, 3.7, 2.9], "spread": [1.4, 2.3, 2.2]}}}, "inhibitor_layers": {"Cu(111)": {"form": "a layer of SiC₅H₁₄N from SiMe₃(NMe₂), held by C–Cu bonds (SiMe₃(NMe₂) → SiC₅H₁₄N* + ½ H₂)", "height_Å": 6.2, "bonds_to_the_face": {"C–Cu": {"for_each_molecule": 1.5, "mean_Å": 2.17}, "N–Cu": {"for_each_molecule": 0.2, "mean_Å": 2.19}}, "share_of_the_face_hidden_from_above": 0.98, "widest_opening_from_above_Å": 0.5, "widest_opening_with_one_missing_Å": 5.2, "energy_of_adding_the_first_eV": {"r²SCAN+rVV10": -0.1, "rev-vdW-DF2": 0.21, "optB88-vdW": 0.15, "spread": "0.31 eV (310%)"}, "notes_on_the_results": {"doubts": ["By r²SCAN+rVV10 this form wouldn't be taken up in 100 s at 100 Pa and then stay for a second, between 100 and 300 °C, so the layer may not form.", "At 200 °C, with the inhibitor at 100 Pa and what it gives off at 0.1 Pa, this layer's free energy is about 2.2 eV a cell above that of the clean face, by r²SCAN+rVV10 and a lone molecule's thermal terms. So it would fill only with more of the inhibitor, or less of that gas."]}}, "SiO₂": {"form": "a layer of SiC₃H₉ from SiMe₃(NMe₂), held by Si–O bonds, in place of some of the face's H (SiMe₃(NMe₂) + H* → SiC₃H₉* + C₂H₇N)", "molecules_in_the_cell": 4, "molecules_per_nm2": 2.8, "height_Å": 3.1, "bonds_to_the_face": {"Si–O": {"for_each_molecule": 1.0, "mean_Å": 1.67}}, "share_of_the_face_hidden_from_above": 0.79, "widest_opening_from_above_Å": 3.2, "widest_opening_with_one_missing_Å": 5.1, "face's_protons_left_in_the_cell": {"O–H": 2}, "energy_of_adding_the_first_eV": {"r²SCAN+rVV10": -1.06, "rev-vdW-DF2": -0.97, "optB88-vdW": -1.11, "HSE06-D3(BJ)": -1.12, "ωB97M-V": -1.06, "spread": "0.15 eV (14%)"}, "loss_by_heat": {"equation": "C₃H₉OSi* + H* → C₃H₁₀OSi", "doubts": ["Some of these results are doubtful; see the notes after them."], "top_eV": {"r²SCAN+rVV10": 1.49, "rev-vdW-DF2": 1.39, "optB88-vdW": 1.46, "HSE06-D3(BJ)": 1.59, "ωB97M-V": 1.52, "spread": "0.20 eV (13%)"}, "reaction_energy_with_the_by_product_in_the_gas_eV": {"r²SCAN+rVV10": 2.16, "rev-vdW-DF2": 1.95, "optB88-vdW": 2.21, "HSE06-D3(BJ)": 2.31, "ωB97M-V": 2.17, "spread": "0.36 eV (17%)"}, "vibrations": "calculated and estimated", "log10_rate_per_molecule_per_second": {"r²SCAN+rVV10": [-5.6, -1.4, 1.1], "rev-vdW-DF2": [-3.7, -0.4, 1.9], "optB88-vdW": [-6.0, -1.5, 1.2], "HSE06-D3(BJ)": [-7.2, -2.5, 0.2], "ωB97M-V": [-5.7, -1.7, 0.8], "spread": [3.5, 2.1, 1.7]}, "notes_on_the_results": {"doubts": ["Its top has no imaginary vibration among the atoms that were moved, so it's very flat, or needs more of the face to move.", "A path with a saddle 0.28 eV lower was passed over, for its poorer product or its other stages.", "The step C₃H₉OSi* + H* → C₃H₁₀OSi uses up a cell's 2 remaining acidic H, so by itself it can take at most 2 of its 4 molecules, and only thins the layer.", "The layer is crowded, in that its weakest molecule gains 0.4 eV less than a lone one in r²SCAN+rVV10. Any one molecule's loss can relieve that, so a fast loss may only thin the layer."]}}, "loss_by_H₂": {"equation": "C₃H₉Si* + H₂ → C₃H₁₀Si + H*", "doubts": ["Some of these results are doubtful; see the notes after them."], "top_eV": {"r²SCAN+rVV10": 2.46, "rev-vdW-DF2": 2.38, "optB88-vdW": 2.44, "HSE06-D3(BJ)": 2.45, "ωB97M-V": 2.59, "spread": "0.21 eV (9%)"}, "reaction_energy_with_the_by_product_in_the_gas_eV": {"rev-vdW-DF2": 1.13, "optB88-vdW": 1.4, "HSE06-D3(BJ)": 1.21, "ωB97M-V": 1.29}, "vibrations": "calculated", "log10_rate_per_molecule_per_second": {"rev-vdW-DF2": [-24.9, -19.4, -15.7], "optB88-vdW": [-25.6, -20.0, -16.1], "HSE06-D3(BJ)": [-25.7, -16.2], "ωB97M-V": [-27.4, -21.4, -17.4]}, "notes_on_the_results": {"doubts": ["The layer is crowded, in that its weakest molecule gains 0.4 eV less than a lone one in r²SCAN+rVV10. Any one molecule's loss can relieve that, so a fast loss may only thin the layer."]}}}}, "precursor_on_a_full_layer": {"Cu(111)": "It wasn't calculated, since this layer isn't shown to stay at any of these temperatures, by any of the methods.", "SiO₂": {"note": "These take the layer as given, though r²SCAN+rVV10 doesn't show it to stay at 350 °C.", "cell": "1.45 nm², with 149 atoms in the slab and its layer, 1×1 k-points and a cutoff of 540 eV", "not_searched": ["The clean face's reaction O–H* + AlHMe₂ → O–AlMe₂* + H₂ wasn't searched here."], "whole_molecule": {"held_by": "bonding of its Al to the face's O", "shortest_distances_Å": {"its Al to the face's O": 2.04}, "height_of_its_Al_above_the_undisturbed_layer's_highest_heavy_atom_Å": -2.0, "bader_charge_of_the_bound_molecule_e": 0.08, "binding_energy_eV": {"r²SCAN+rVV10": -0.81, "rev-vdW-DF2": -0.52, "optB88-vdW": -0.79, "HSE06-D3(BJ)": -0.71, "ωB97M-V": -0.92, "spread": "0.40 eV (49%)"}, "vibrations": "estimated", "desorption": {"log10_prefactor_per_second_at_250_C": 19.6, "log10_rate_constant_per_second": {"r²SCAN+rVV10": [10.4, 12.2, "at once"], "rev-vdW-DF2": ["at once", "at once", "at once"], "optB88-vdW": [10.6, 12.4, "at once"], "HSE06-D3(BJ)": [11.6, "at once", "at once"], "ωB97M-V": [9.0, 11.1, 12.4]}}}, "fastest_reaction_by_r²SCAN+rVV10_at_250_C": {"equation": "O–H* + AlHMe₂ → O–AlHMe* + CH₄", "doubts": ["Some of these results are doubtful; see the notes after them."], "sort": "exchange of its Me with the face's O–H", "lengths_at_its_top_Å": {"O–H, parting": 1.19, "Al–C, parting": 2.04, "H–C, forming": 1.46, "Al–O, forming": 2.83}, "barrier_eV": {"r²SCAN+rVV10": 0.85, "rev-vdW-DF2": 0.71, "optB88-vdW": 0.81, "HSE06-D3(BJ)": 0.91, "ωB97M-V": 1.0, "spread": "0.29 eV (34%)"}, "top_eV": {"r²SCAN+rVV10": 0.05, "rev-vdW-DF2": 0.18, "optB88-vdW": 0.02, "HSE06-D3(BJ)": 0.2, "ωB97M-V": 0.07, "spread": "0.18 eV"}, "reaction_energy_with_the_by_product_in_the_gas_eV": {"r²SCAN+rVV10": -2.06, "rev-vdW-DF2": -1.85, "optB88-vdW": -2.04, "HSE06-D3(BJ)": -1.97, "ωB97M-V": -2.12, "spread": "0.27 eV (13%)"}, "desorption_barrier_of_the_by_product_eV": "The products lie under 0.1 eV higher apart than where the path ended, which may be a strained state.", "vibrations": "calculated and from the clean face and estimated", "log10_prefactor_per_second_at_250_C": 13.2, "notes_on_the_results": {"doubts": ["Other bonds changed too, or an inhibitor was pushed up, and the energies include that."]}}, "log10_rate_of_the_fastest_reaction_per_site_per_second": {"r²SCAN+rVV10": [-2.7, -2.6, -2.5], "rev-vdW-DF2": [-4.3, -3.9, -3.6], "optB88-vdW": [-2.4, -2.4, -2.3], "HSE06-D3(BJ)": [-3.2, -3.0, -2.9], "ωB97M-V": [-1.4, -1.6, -1.7], "spread": [2.9, 2.3, 1.9]}, "other_reactions": [{"equation": "AlHMe₂ → AlC₂H₆* + H*", "r²SCAN+rVV10": {"top_eV": -0.12, "reaction_energy_eV": -2.25}}, {"equation": "O–[C₃H₉Si]* + AlHMe₂ → O–AlHMe* + [C₃H₉Si]Me, where the inhibitor's group is in square brackets", "r²SCAN+rVV10": {"top_eV": 0.52, "reaction_energy_with_the_by_product_in_the_gas_eV": -1.18}}]}}, "precursor_on_a_layer_with_one_molecule_missing": {"Cu(111)": "It wasn't calculated, since this layer isn't shown to stay at any of these temperatures, by any of the methods.", "SiO₂": {"note": "These take the layer as given, though r²SCAN+rVV10 doesn't show it to stay at 350 °C.", "cell": "1.45 nm², with 137 atoms in the slab and its layer, 1×1 k-points and a cutoff of 540 eV", "not_searched": ["The clean face's reaction O–H* + AlHMe₂ → O–AlMe₂* + H₂ wasn't searched here."], "whole_molecule": {"held_by": "bonding of its Al to the face's O", "shortest_distances_Å": {"its Al to the face's O": 2.0}, "height_of_its_Al_above_the_undisturbed_layer's_highest_heavy_atom_Å": -0.3, "bader_charge_of_the_bound_molecule_e": 0.02, "binding_energy_eV": {"r²SCAN+rVV10": -0.99, "rev-vdW-DF2": -0.83, "optB88-vdW": -1.0, "HSE06-D3(BJ)": -0.98, "ωB97M-V": -0.98, "spread": "0.17 eV (17%)"}, "vibrations": "estimated", "desorption": {"log10_prefactor_per_second_at_250_C": 18.9, "log10_rate_constant_per_second": {"r²SCAN+rVV10": [7.7, 9.9, 11.3], "rev-vdW-DF2": [9.7, 11.4, 12.6], "optB88-vdW": [7.6, 9.8, 11.2], "HSE06-D3(BJ)": [7.8, 10.0, 11.4], "ωB97M-V": [7.8, 10.0, 11.4], "spread": [2.1, 1.6, 1.4]}}}, "fastest_reaction_by_r²SCAN+rVV10_at_250_C": {"equation": "O–H* + AlHMe₂ → O–AlHMe* + CH₄", "sort": "exchange of its Me with the face's O–H", "lengths_at_its_top_Å": {"O–H, parting": 1.09, "Al–C, parting": 2.12, "H–C, forming": 1.6, "Al–O, forming": 1.96}, "barrier_eV": {"r²SCAN+rVV10": 0.64, "rev-vdW-DF2": 0.66, "optB88-vdW": 0.67, "HSE06-D3(BJ)": 0.72, "ωB97M-V": 0.72, "spread": "0.08 eV (12%)"}, "top_eV": {"r²SCAN+rVV10": -0.35, "rev-vdW-DF2": -0.16, "optB88-vdW": -0.33, "HSE06-D3(BJ)": -0.26, "ωB97M-V": -0.26, "spread": "0.19 eV (54%)"}, "reaction_energy_with_the_by_product_in_the_gas_eV": {"r²SCAN+rVV10": -2.48, "rev-vdW-DF2": -2.26, "optB88-vdW": -2.43, "HSE06-D3(BJ)": -2.36, "ωB97M-V": -2.45, "spread": "0.22 eV (9%)"}, "desorption_barrier_of_the_by_product_eV": {"r²SCAN+rVV10": 0.19, "rev-vdW-DF2": 0.18, "optB88-vdW": 0.27, "HSE06-D3(BJ)": 0.21, "ωB97M-V": 0.21, "spread": "0.09 eV (47%)"}, "vibrations": "calculated and from the clean face and estimated", "log10_prefactor_per_second_at_250_C": 13.2}, "log10_rate_of_the_fastest_reaction_per_site_per_second": {"r²SCAN+rVV10": [2.5, 1.7, 1.2], "rev-vdW-DF2": [0.3, -0.1, -0.3], "optB88-vdW": [2.3, 1.5, 1.1], "HSE06-D3(BJ)": [1.5, 0.9, 0.5], "ωB97M-V": [1.4, 0.9, 0.5], "spread": [2.2, 1.8, 1.5]}, "other_reactions": [{"equation": "AlHMe₂ → AlC₂H₆* + H*", "doubts": ["Some of these results are doubtful; see the notes after them."], "r²SCAN+rVV10": {"top_eV": -0.2, "reaction_energy_eV": -1.38}, "notes_on_the_results": {"doubts": ["At 250 °C its product mostly falls back.", "Other bonds changed too, or an inhibitor was pushed up, and the energies include that."]}}, {"equation": "O–[C₃H₉Si]* + AlHMe₂ → O–AlHMe* + [C₃H₉Si]Me, where the inhibitor's group is in square brackets", "r²SCAN+rVV10": {"top_eV": 0.61, "reaction_energy_with_the_by_product_in_the_gas_eV": -0.52}}]}}, "comparison": {"about": "These are calculated steps on ideal slabs, and no forecast of whether or where a film grows, even where the methods agree. A rule that we built on such steps called 22 of 50 published cases of selective deposition rightly (44%), where always saying “no selectivity” gets 25. What follows comes from the same states as the rates above. The precursor's uptake is how often an empty site gains it for at least a second. Where the bound molecule stays that long, every collision is assumed to count, less any that a calculated saddle before that state turns back. Otherwise it's the collisions times the chance of its likeliest reaction that leaves its central atom there. It has a range where a product can fall back or carry that atom off, or where the whole molecule, if it ignored its neighbours, would fill most sites but leaves within a second, as the further step that uses that state up takes a second or no time. Where r²SCAN+rVV10 has a by-product leave within that second, its calculated exit is the further step, and gives no range. By our own criterion the inhibitor stays where a lone molecule takes the layer's form within 100 s at 100 Pa, and then can't return to the gas within a second. A form that loses an H to a metal, or an acidic one to a bare metallic nitride's N or a metal's adsorbed O (whose hop to the metal is assumed), stays instead unless it's over 0.2 eV uphill in free energy, with that H adsorbed or gone as H₂ at 0.1 Pa, and always where we lack the H's energy. The layer is then taken to be complete, unless heat removes one of its molecules, or takes one over the top of a scission on a metal (other than a β hydrogen's), within a second, which may only thin it, and the precursor then has no rate. Nor has it where a form that wouldn't last crosses such a top, or loses one of two fragments other than H, sooner than it returns to the gas. Otherwise, where no form stays the surface is taken to be clean, though a few molecules may still break there, and where only another form does, whose layer wasn't calculated, the precursor has no rate. A layer is full by our own cut-off on what a further molecule gains, and a missing molecule's site is as it was before the inhibitor came. Further bonds, cross-links and reactions of a molecule's leftover ligands are left out, and only a few sorts of loss were searched. A form that has given off a by-product is assumed not to return, though on a hydroxylated oxide it might, by taking a neighbouring OH's proton.", "the_inhibitor's_fate": {"Cu(111)": {"r²SCAN+rVV10": ["doesn't stay", "doesn't stay", "doesn't stay"], "rev-vdW-DF2": ["doesn't stay", "doesn't stay", "doesn't stay"], "optB88-vdW": ["doesn't stay", "doesn't stay", "doesn't stay"]}, "SiO₂": {"r²SCAN+rVV10": ["stays", "stays", "is thinned by heat"], "rev-vdW-DF2": ["stays", "stays", "is thinned by heat"], "optB88-vdW": ["stays", "stays", "is thinned by heat"], "HSE06-D3(BJ)": ["stays", "stays", "is thinned by heat"], "ωB97M-V": ["stays", "stays", "is thinned by heat"]}}, "log10_of_the_precursor's_uptake_on_Cu(111)_over_that_on_SiO₂": {"without the inhibitor": {"r²SCAN+rVV10": [0.0, 0.0, 0.0], "rev-vdW-DF2": [0.0, 0.0, 0.0], "optB88-vdW": [0.0, 0.0, 0.0], "spread": [0.0, 0.0, 0.0]}}, "at_250_C": {"the inhibitor": "By r²SCAN+rVV10, on Cu(111) the inhibitor doesn't stay, and on SiO₂ it stays. On SiO₂ the inhibitor's own barrier is rough, as its top is no saddle. On SiO₂ heat removes a better-held molecule of the layer in very roughly 10^1 s (C₃H₉OSi* + H* → C₃H₁₀OSi, +2.2 eV), but that uses up the acidic H, and so only thins it. What that leaves can differ from the calculated gap. On SiO₂ one more molecule would still lower the free energy, by about 0.5 eV. On SiO₂ our full layer is denser than most measured trimethylsilyl layers on silica, so a real one may block far less.", "without the inhibitor": "By r²SCAN+rVV10, on Cu(111) the precursor is taken up by reacting (AlHMe₂ → AlMe₂* + H*), at about 10^4 s⁻¹. On Cu(111) DFT didn't search for a barrier on the way to that path's start, so the rate may be too high. On SiO₂ the precursor is taken up by reacting (O–H* + AlHMe₂ → O–AlHMe* + CH₄), at about 10^4 s⁻¹. Its calculated uptake is within tenfold on the two by all 3 methods. It's over 1 s⁻¹ on both by all 3 methods."}}}